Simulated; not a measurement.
{"formula": "CuInV4S8", "space_group": "I-4m2", "property": "band gap", "method": {"name": "HSE06, without phonons or spin–orbit coupling", "program": "dft", "known_error": "In our tests on 44 magnetic insulators of 3d metals, HSE06 missed the measured gap, mostly an edge of absorption, by 0.7 eV on average, and was usually too wide."}, "notes": ["Whether the gap is direct is judged in the zone of the magnetic cell, which is twice as large as the crystal's primitive cell and folds its bands.", "HSE06 can open a false gap in a magnetic chalcogenide, pnictide or intermetallic compound of V, Cr, Fe, Co or Ni that is really a metal, or make a real gap far too wide: in one of our tests three times the measured one.", "HSE06 with spin–orbit coupling isn't set up here for magnets.", "Spin–orbit coupling, which is left out, may change this gap.", "The remaining notes are on the crystal's structure and ground state.", "r²SCAN can choose the wrong magnetic order, or give one to a crystal that really has none."], "caution": "Some of these results are doubtful; see the notes after them.", "structure": {"cell": {"a": 7.218, "c": 9.885}, "sites": [["Cu", "2a", 0, 0, 0], ["In", "2c", 0, 0.5, 0.25], ["V", "8i", 0.2622, 0, 0.3557], ["S", "8i", 0.2189, 0, 0.6123], ["S", "8i", 0.2668, 0, 0.1215]], "relaxed_in": "r²SCAN", "starting_structure": "a calculated one, made by putting other elements into a structure from the Materials Project or the Crystallography Open Database and relaxing it with the learned potential PET-OMat"}, "values": {"band_gap_eV": 1.6, "gap_type": "indirect, but nearly direct", "least_direct_gap_eV": 1.62, "band_gap_with_spin_orbit_eV": null}, "ground_state": {"method": "r²SCAN", "program": "dft", "energy_above_hull_meV_per_atom": 0, "band_gap_eV": 0.56, "magnetic_order": "antiferromagnetic", "kind_of_order_is_decided_in_this_method": false}, "notes_on_the_results": {"notes": ["HSE06's state is the lower of two that were found with the d or f orbitals filled differently, by 14 meV per atom.", "The remaining notes are on the crystal's structure and ground state.", "The crystal's relaxation began in space group F-43m with 14 atoms in the primitive cell, and didn't keep that symmetry.", "The magnetic order is undecided, since the states that were compared may fill their orbitals differently.", "Against the structure on which the magnetic orders were first compared, the lowest one's relaxation strains the crystal by up to 1.9% and shifts atoms by up to 0.11 Å."]}, "run_times": {"this_property": ["HSE06 single point with band energies, 2 runs (28 atoms, 3×3×3 k-mesh, bands at 6 k-points, spin-polarised): 89 to 98 s each on 32 vCPUs (AMD EPYC).", "PBEsol+U single point, 7 runs (28 atoms, 4 k-points, spin-polarised): 24 s to 2.3 min each on 4 vCPUs (AMD EPYC), summing to 7.3 min.", "PBEsol+U search for the lowest filling of the orbitals (28 atoms, 4 k-points, spin-polarised, light settings): 4.5 min on 4 vCPUs (AMD EPYC).", "PBEsol+U single point (28 atoms, 4 k-points, spin-polarised): 12 s on 4 vCPUs (AMD EPYC).", "Together these used 2.5 vCPU-hours."]}}